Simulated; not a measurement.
{"formula": "Ca3MgTe4", "space_group": "P4/mmm", "property": "large polarons", "method": {"name": "r²SCAN+rVV10, by Fröhlich's model and Feynman's solution of it, from the band masses, the Born charges and the vibrations at Γ, with the response to a field in r²SCAN", "program": "dft", "known_error": "In our tests on six simple semiconductors and halides, the electrons' coupling lay within 20% of the value that follows from measurements in five (listed by Devreese, arXiv:cond-mat/0004497) and was half of it in CuCl (whose measured phonon we took from memory), and holes, edges of d or f bands and compounds of Pb, Bi or Po weren't tested."}, "notes": ["Spin–orbit coupling is left out. Where an edge is made of the levels of Te, other than s levels, it can change that carrier's mass severalfold, and the other values change with the mass.", "Masses are in electron masses, at the polar phonons' energy from each band edge, and α is the Fröhlich coupling. The model leaves out short-range forces, which can trap a carrier whatever its α.", "The remaining notes are on the crystal's structure and ground state.", "The gap in r²SCAN+rVV10 is typically 20 to 30% too narrow, by our tests.", "With spin–orbit coupling a gap in r²SCAN+rVV10 is usually too narrow, so it needn't be nearer the real one than the gap without."], "structure": {"cell": {"a": 4.432, "c": 12.46}, "sites": [["Ca", "1a", 0, 0, 0], ["Ca", "2h", 0.5, 0.5, 0.2533], ["Mg", "1b", 0, 0, 0.5], ["Te", "1c", 0.5, 0.5, 0], ["Te", "1d", 0.5, 0.5, 0.5], ["Te", "2g", 0, 0, 0.259]], "relaxed_in": "r²SCAN+rVV10", "starting_structure": "a calculated one from the Alexandria database"}, "values": {"electron_frohlich_coupling": 2.72, "electron_polaron_binding_meV": 49, "electron_polaron_mass_m_e": 0.81, "hole_frohlich_coupling": 2.73, "hole_polaron_binding_meV": 49, "hole_polaron_mass_m_e": 0.91, "mean_longitudinal_polar_phonon_meV": 17}, "ground_state": {"method": "r²SCAN+rVV10", "program": "dft", "energy_above_hull_meV_per_atom": 36, "magnetic_order": "none"}, "notes_on_the_results": {"notes": ["ε∞ is 6.38 and ε₀ is too large to be sure of, and 1/ε∞ − 1/ε₀, as a mean over directions, is 0.139. The longitudinal polar modes that screen most lie between 8 and 30 meV. One mean stands for them only roughly.", "Electrons, at Γ: the conductivity mass is 0.37, and α uses ⟨√m⟩² = 0.47. Summed over the polar modes, α is 2.72, and with a mean phonon of 17 meV the length √(ħ/2mω) is 21.6 Å. The polaron is bound by 48.8 meV, and its mass is 0.81. With the band's anisotropy, the coupling is taken to add to the polaron's mass as α = 3.56 would in a round band. By direction and band, the masses run from about 0.25 to 3.8 or more, so one mass stands for them only roughly. Another valley at M, 0.07 eV further from the gap, is left out.", "Holes, at Γ: the conductivity mass is 0.48, and α uses ⟨√m⟩² = 0.45, over 2 bands. Summed over the polar modes, α is 2.73, and with a mean phonon of 17 meV the length √(ħ/2mω) is 22.1 Å. The polaron is bound by 48.9 meV, and its mass is 0.91. With the band's anisotropy, the coupling is taken to add to the polaron's mass as α = 3.02 would in a round band. The bands' mixing, which is left out, would make the polaron heavier. By direction and band, the masses run from about 0.16 to 0.75 or more, so one mass stands for them only roughly."]}, "run_times": {"this_property": ["r²SCAN+rVV10 finite-difference Γ-point phonons with their ground state (8 atoms, 72 k-points): 86 s on 16 vCPUs (Intel Xeon).", "r²SCAN DFPT permittivity and Born charges with their ground state (8 atoms, 72 k-points, 200-point k-mesh for the density and further k-points of its own for the field's response): 27 s on 16 vCPUs (AMD EPYC).", "r²SCAN+rVV10 single point with band energies, 3 runs (8 atoms, 36 k-points): from 9 s (bands at 3 k-points) to 21 s (bands at 49 k-points) on 4 vCPUs (Intel Xeon), summing to 40 s.", "Together these used 33 vCPU-minutes."]}}